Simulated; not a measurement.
{"formula": "Cs7Fe4Te8", "space_group": "Cc", "property": "orbital make-up of the electronic states", "method": {"name": "r²SCAN+rVV10, with Löwdin's projections of the states", "program": "our DFT code", "known_error": "In our tests on 61 crystals, our DFT code and VASP agreed within 0.05 eV on a centre and 1 point on a share nine times in ten, but another choice of orbitals often changes a share by 10 to 60% of itself, and typically moves a centre by 0.1 eV, or by 0.3 for an early metal's d and 0.7 for a metal's p."}, "notes": ["Our DFT code projects the states on free atoms' orbitals, made orthogonal by Löwdin's method, and our own script averages over energy, so counts and shares are approximate.", "A shell's centre is the mean energy of the middle 80% of its filled states, over all its element's atoms, and its marks are the means around their 10% and 90% points. Its count includes its share of the bonds, so a formally empty shell has one too.", "Energies are from the valence-band top, and states are counted down to −12 eV, or −17 for Cs 5p, Te 5s and Te 5p. A shell may have gaps between its marks, so its centre is a mean and needn't be a level. Weight in a distant band can pull a mark far out, and the centre too.", "The shares of the highest filled and the lowest empty state are means over any states that are degenerate with them. Those within 0.3 eV can differ, since a flatter band nearby can outweigh that state.", "The rest of the states lies in shells that aren't named, such as most elements' outer s, or in no orbital, as between the atoms. Most metals' empty p shells aren't projected on, so their neighbours' counts and shares take in part of that weight.", "The empty d shell of Cs isn't projected on, so the other atoms' shares take in part of that weight.", "These states are calculated without spin–orbit coupling, which would split Cs 5p and Te 5p.", "The remaining notes are on the crystal's structure and ground state.", "r²SCAN's large moments can open a gap in a chalcogenide or pnictide of Fe, Co or Ni that is really a metal, as FeSe is, though a real gap may also be over twice as wide.", "r²SCAN+rVV10 can choose the wrong magnetic order, or give one to a crystal that really has none."], "values": {"filled_shells": {"Cs 5p": {"electrons_per_atom": 6.0, "centre_eV": -8.79, "lower_mark_eV": -9.1, "upper_mark_eV": -8.6}, "Fe 3d": {"electrons_per_atom": 6.5, "centre_eV": -3.07, "lower_mark_eV": -4.6, "upper_mark_eV": -0.6}, "Te 5s": {"electrons_per_atom": 1.8, "centre_eV": -10.44, "lower_mark_eV": -11.5, "upper_mark_eV": -7.9}, "Te 5p": {"electrons_per_atom": 5.0, "centre_eV": -1.74, "lower_mark_eV": -3.9, "upper_mark_eV": -0.4}}, "shares_within_0.3_eV_of_the_valence_band_top_percent": {"Te 5p": 50, "Fe 3d": 44, "the rest": 6}, "shares_within_0.3_eV_of_the_conduction_band_bottom_percent": {"Fe 3d": 64, "Te 5p": 28, "Te 5s": 1, "the rest": 8}, "shares_of_the_highest_filled_state_percent": {"Te 5p": 67, "Fe 3d": 28, "the rest": 5}, "shares_of_the_lowest_empty_state_percent": {"Fe 3d": 69, "Te 5p": 24, "Te 5s": 1, "the rest": 7}}, "structure": {"cell": {"a": 20.54, "b": 9.295, "c": 18.146, "beta": 117.91}, "sites": [["Cs", "4a", 0, 0.2326, 0], ["Cs", "4a", 0.0026, 0.2514, 0.2529], ["Cs", "4a", 0.0202, 0.2497, 0.5272], ["Cs", "4a", 0.021, 0.2546, 0.7795], ["Cs", "4a", 0.265, 0.2594, 0.6402], ["Cs", "4a", 0.2663, 0.2469, 0.8815], ["Cs", "4a", 0.2687, 0.2339, 0.4095], ["Fe", "4a", 0.2037, 0.3523, 0.1709], ["Fe", "4a", 0.2153, 0.1307, 0.0624], ["Fe", "4a", 0.3163, 0.3297, 0.1145], ["Fe", "4a", 0.318, 0.1314, 0.2162], ["Te", "4a", 0.1259, 0.03, 0.4387], ["Te", "4a", 0.1269, 0.4931, 0.712], ["Te", "4a", 0.1766, 0.402, 0.018], ["Te", "4a", 0.1794, 0.0825, 0.1838], ["Te", "4a", 0.3425, 0.4031, 0.2678], ["Te", "4a", 0.3534, 0.0625, 0.0958], ["Te", "4a", 0.3963, 0.4969, 0.074], ["Te", "4a", 0.402, 0.0271, 0.8433]], "relaxed_in": "r²SCAN+rVV10", "starting_structure": "a measured one from the Crystallography Open Database"}, "ground_state": {"method": "r²SCAN+rVV10", "program": "our DFT code", "energy_above_hull_meV_per_atom": 0, "magnetic_order": "antiferromagnetic"}, "notes_on_the_results": {"notes": ["The highest energy at which Cs 5p holds most of the states is −8.45 eV, and the next band begins 3.30 eV above that.", "The remaining notes are on the crystal's structure and ground state.", "The crystal's relaxation began in space group C2/c with 38 atoms in the primitive cell, and didn't keep that symmetry."]}, "run_times": {"this_property": ["Our DFT code, r²SCAN+rVV10 single point with density of states (38 atoms, 4×4×4 k-mesh, 7×7×7 k-mesh for the density of states, spin-polarised): 83 min on 32 vCPUs (Intel Xeon)."]}}